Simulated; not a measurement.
{"formula": "MgPd4Zn", "space_group": "C2/m", "property": "Bader charges", "method": {"name": "r²SCAN, with Bader's analysis of the density", "program": "our DFT code", "known_error": "In our tests on over 100 crystals, our DFT code's and VASP's mean charges of an element differed by 0.01 e in the median, and by about 0.3 e at most, in perchlorates, where our DFT code's match a calculation with all the electrons."}, "notes": ["A Bader charge is not an oxidation state: in a salt it's usually smaller, and in an alloy it also counts how the atoms share the space.", "Our own script averages the atoms' charges, and gives any maximum of the density on a bond between two like atoms of a non-metal or metalloid to those atoms.", "Electrons between the atoms, as in an electride, count as an atom's unless the density has a maximum there."], "values": {"mean_charges_e": {"Mg": 1.59, "Pd": -0.51, "Zn": 0.44}, "mean_basin_volumes_Å3": {"Mg": 5.2, "Pd": 18.0, "Zn": 11.3}}, "structure": {"cell": {"a": 10.668, "b": 2.943, "c": 5.852, "beta": 105.92}, "sites": [["Mg", "2a", 0, 0, 0], ["Pd", "4i", 0.3398, 0, 0.1764], ["Pd", "4i", 0.3452, 0, 0.6656], ["Zn", "2c", 0, 0, 0.5]], "relaxed_in": "r²SCAN", "starting_structure": "a calculated one from the Alexandria database"}, "ground_state": {"method": "r²SCAN", "program": "our DFT code", "energy_above_hull_meV_per_atom": 37, "magnetic_order": "none"}, "run_times": {"this_property": ["Our DFT code, r²SCAN single point with Bader charges (6 atoms, 972 k-points): 36 s on 4 vCPUs (AMD EPYC)."]}}